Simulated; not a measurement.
{"formula": "LiPuO3", "space_group": "Pnma", "property": "band gap", "method": {"name": "HSE06, without phonons or spin–orbit coupling", "program": "dft", "known_error": "We have no test on such magnets, and in our tests on four magnetic dioxides of actinides HSE06 missed the measured gap by 0.3 eV on average."}, "notes": ["Spin–orbit coupling, which is left out, splits a partly filled f shell, and may change this gap markedly.", "The remaining notes are on the crystal's structure and ground state.", "A partly filled 5f shell has several states in r²SCAN, and a calculation can end in one that is up to 0.1 eV per atom above the lowest, with another gap and another ranking of the magnetic orders.", "r²SCAN puts the filled 5f levels of plutonium too high and the empty ones too low, so the real gap may be much wider than r²SCAN's, as it was by 1.5 to 2 eV in our tests of three dioxides.", "r²SCAN can choose the wrong magnetic order, or give one to a crystal that really has none."], "caution": "The crystal's structure or ground state is in some doubt; see the notes after the results.", "values": {"band_gap_eV": 2.0, "gap_type": "direct", "valence_top_at": "Γ", "conduction_bottom_at": "Γ", "least_direct_gap_eV": 2.0, "band_gap_with_spin_orbit_eV": null}, "structure": {"cell": {"a": 5.734, "b": 8.053, "c": 5.452}, "sites": [["Li", "4c", -0.0358, 0.25, 0.4898], ["Pu", "4a", 0, 0, 0], ["O", "4c", 0.4505, 0.25, 0.3703], ["O", "8d", 0.1923, 0.5692, 0.3374]], "relaxed_in": "r²SCAN", "starting_structure": "a calculated one from the Open Quantum Materials Database"}, "ground_state": {"method": "r²SCAN", "program": "dft", "energy_above_hull_meV_per_atom": 92, "band_gap_eV": 0.56, "band_gap_with_spin_orbit_eV": 0.61, "magnetic_order": "ferromagnetic"}, "notes_on_the_results": {"notes": ["Both edges belong to the majority spin.", "HSE06 with spin–orbit coupling isn't set up here for magnets. The change that the coupling makes in r²SCAN would leave a gap of 2.05 eV, but what it does to this partly filled shell there needn't hold in HSE06.", "The remaining notes are on the crystal's structure and ground state.", "Another structure of this formula, one built by analogy with a form of LiUO₃, in space group R3c, lies 19 meV per atom below the crystal.", "The ground state's moments on plutonium are the spins alone, without the orbital moments that spin–orbit coupling brings. The real moments on plutonium, and their order, may be quite different, or they may vanish.", "The gap depends on the magnetic order: on the k-points of the final runs in r²SCAN, an order with opposed spins at +17.2 meV per Pu has a gap about 0.4 eV wider than the given order's."]}, "run_times": {"this_property": ["HSE06 single point with band energies, 2 runs (20 atoms, 36 k-points, bands at 7 k-points, spin-polarised): 5.0 to 6.1 min each on 16 vCPUs (AMD EPYC).", "PBEsol+U single point, 2 runs (20 atoms, 12 k-points, spin-polarised): 12 to 23 s each on 4 vCPUs (Intel Xeon).", "PBEsol+U search for the lowest filling of the orbitals (20 atoms, 12 k-points, spin-polarised, light settings): 86 s on 4 vCPUs (Intel Xeon).", "Together these used 3.1 vCPU-hours."]}}